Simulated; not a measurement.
{"series": "Ions by the loss of CO from Co(CO)X, in the gas", "what_changes": "the ligand X", "about": "These values are gathered from the members' own records, and the series may have further members that aren't given here. A pair of members is compared in the methods that have both. The methods disagree on it if two put it in opposite orders, each by more than any stated margin, and it's otherwise too close to tell if one is within that margin. Signs are counted likewise. A percentage is null where the mean size is within the margin. Agreement between methods doesn't show that they're right.", "quantities": [{"quantity": "the threshold at 0 K of dissociative ionisation, in eV", "methods_and_checks": ["A threshold is the least energy that an electron has to bring for the parts at rest, with no barrier or resonance calculated, and a negative one means that the step gives out energy. Single points in PySCF, in a triple-zeta basis with diffuse functions (quadruple zeta for CCSD(T)), on ωB97X-D3(BJ) structures, with a shared spin–orbit shift and, unless the value is vertical, zero-point energy. A member may never have been made. Each ion has the lowest form that any start reached. Other isomers weren't searched for, and may lie lower. The check that follows covers only the members that are marked as within it. On 16 measured thresholds of dissociative ionisation (of halomethanes, three hydrides and three carbonyls), ωB97M-V is off by a mean of 0.25 eV (2.1%), which passes the limit of 3% that was set beforehand, as do its trends."], "members": [{"member": "e⁻ + CoCp(CO) → CoCp⁺ + CO + 2 e⁻ (X = Cp)", "note": "ωB97M-V is 0.42 eV from CCSD(T) for this value, so the main value is unsure. CCSD(T) is unsure, since its triples move it by 0.70 eV for this value.", "ωB97M-V": 8.48, "PBE0-D3(BJ)": 8.74, "r²SCAN-D4": 9.32, "B2GP-PLYP-D3(BJ)": 9.15, "CCSD(T)": 8.9}, {"member": "e⁻ + Co(MeCp)(CO) → Co(MeCp)⁺ + CO + 2 e⁻ (X = MeCp, methylcyclopentadienyl)", "note": "In the reference determinant of B2GP-PLYP-D3(BJ), Co(MeCp)(CO) is a mixture of spins (⟨S²⟩ is 2.17, against 2.00 for a pure triplet), which makes B2GP-PLYP-D3(BJ) less sure.", "ωB97M-V": 8.37, "PBE0-D3(BJ)": 8.61, "r²SCAN-D4": 9.17, "B2GP-PLYP-D3(BJ)": 9.02}, {"member": "e⁻ + Co(allyl)(CO) → Co(allyl)⁺ + CO + 2 e⁻ (X = allyl, allyl)", "note": "In ωB97M-V, Co(allyl)⁺ is a mixture of spins (⟨S²⟩ is 1.15, against 0.75 for a pure doublet), and no energy is corrected for that.", "ωB97M-V": 8.28, "PBE0-D3(BJ)": 8.62, "r²SCAN-D4": 9.01, "B2GP-PLYP-D3(BJ)": 8.8, "CCSD(T)": 8.57}, {"member": "e⁻ + CoH(CO) → CoH⁺ + CO + 2 e⁻ (X = H)", "note": "CCSD(T) is unsure, since its triples move it by 0.68 eV for this value.", "ωB97M-V": 9.3, "PBE0-D3(BJ)": 9.53, "r²SCAN-D4": 10.14, "B2GP-PLYP-D3(BJ)": 9.85, "CCSD(T)": 9.49}, {"member": "e⁻ + CoMe(CO) → CoMe⁺ + CO + 2 e⁻ (X = Me)", "note": "CCSD(T) is unsure, since its triples move it by 0.67 eV for this value.", "ωB97M-V": 8.82, "PBE0-D3(BJ)": 8.99, "r²SCAN-D4": 9.5, "B2GP-PLYP-D3(BJ)": 9.42, "CCSD(T)": 9.07}, {"member": "e⁻ + Co(SiH3)(CO) → Co(SiH3)⁺ + CO + 2 e⁻ (X = SiH3, silyl)", "note": "CCSD(T) is unsure, since its triples move it by 0.63 eV for this value.", "ωB97M-V": 8.84, "PBE0-D3(BJ)": 8.99, "r²SCAN-D4": 9.46, "B2GP-PLYP-D3(BJ)": 9.28, "CCSD(T)": 9.03}, {"member": "e⁻ + Co(SiCl3)(CO) → Co(SiCl3)⁺ (rearranged) + CO + 2 e⁻ (X = SiCl3, trichlorosilyl)", "note": "Co(SiCl3)⁺ has 1 new Co–Cl contact at a bonding distance (2.37 Å). So this value isn't comparable with an intact ion's. The methods disagree on the form of Co(SiCl3)(CO): another is lower in r²SCAN-D4, by up to 0.12 eV. The methods disagree on the spin of Co(SiCl3)⁺: the doublet is lower in B2GP-PLYP-D3(BJ), by up to 0.19 eV. The relaxed Co(SiCl3)⁺ is taken as the quartet in every method.", "ωB97M-V": 9.26, "PBE0-D3(BJ)": 9.37, "r²SCAN-D4": 9.63, "B2GP-PLYP-D3(BJ)": 9.88, "CCSD(T)": 9.46}, {"member": "e⁻ + CoF(CO) → CoF⁺ + CO + 2 e⁻ (X = F)", "note": "CCSD(T) is unsure, since its triples move it by 0.67 eV for this value.", "ωB97M-V": 10.37, "PBE0-D3(BJ)": 10.67, "r²SCAN-D4": 11.27, "B2GP-PLYP-D3(BJ)": 11.01, "CCSD(T)": 10.63}, {"member": "e⁻ + CoCl(CO) → CoCl⁺ + CO + 2 e⁻ (X = Cl)", "ωB97M-V": 10.31, "PBE0-D3(BJ)": 10.54, "r²SCAN-D4": 11.03, "B2GP-PLYP-D3(BJ)": 10.92, "CCSD(T)": 10.57}, {"member": "e⁻ + CoBr(CO) → CoBr⁺ + CO + 2 e⁻ (X = Br)", "note": "In r²SCAN-D4, CoBr⁺ slid away from the electronic state that it started in.", "ωB97M-V": 10.17, "PBE0-D3(BJ)": 10.36, "r²SCAN-D4": 10.75, "B2GP-PLYP-D3(BJ)": 10.77, "CCSD(T)": 10.43}, {"member": "e⁻ + CoI(CO) → CoI⁺ + CO + 2 e⁻ (X = I)", "note": "In PBE0-D3(BJ) and r²SCAN-D4, CoI⁺ slid away from the electronic state that it started in.", "ωB97M-V": 9.93, "PBE0-D3(BJ)": 10.02, "r²SCAN-D4": 10.37, "B2GP-PLYP-D3(BJ)": 10.52, "CCSD(T)": 10.14}, {"member": "e⁻ + Co(acac)(CO) → Co(acac)⁺ + CO + 2 e⁻ (X = acac, acetylacetonato)", "ωB97M-V": 8.2, "PBE0-D3(BJ)": 8.4, "r²SCAN-D4": 8.95, "B2GP-PLYP-D3(BJ)": 8.82}], "agreement": {"margin": 0.05, "all methods": {"on_each_member's_sign": {"agree": 12, "disagree": 0}, "on_each_pair's_order": {"agree": 62, "disagree": 0, "too_close_to_tell": 4}}, "PBE0-D3(BJ) against ωB97M-V": {"on_each_member's_sign": {"agree": 12, "disagree": 0}, "on_each_pair's_order": {"agree": 63, "disagree": 0, "too_close_to_tell": 3}, "mean_difference": 0.209, "mean_absolute_difference_as_percent_of_the_mean_size": 2.3, "mean_absolute_difference_in_changes_between_members_as_percent_of_their_mean_size": 9.0}, "r²SCAN-D4 against ωB97M-V": {"on_each_member's_sign": {"agree": 12, "disagree": 0}, "on_each_pair's_order": {"agree": 64, "disagree": 0, "too_close_to_tell": 2}, "mean_difference": 0.689, "mean_absolute_difference_as_percent_of_the_mean_size": 7.5, "mean_absolute_difference_in_changes_between_members_as_percent_of_their_mean_size": 19.4}, "B2GP-PLYP-D3(BJ) against ωB97M-V": {"on_each_member's_sign": {"agree": 12, "disagree": 0}, "on_each_pair's_order": {"agree": 63, "disagree": 0, "too_close_to_tell": 3}, "mean_difference": 0.593, "mean_absolute_difference_as_percent_of_the_mean_size": 6.4, "mean_absolute_difference_in_changes_between_members_as_percent_of_their_mean_size": 7.1}, "CCSD(T) against ωB97M-V": {"on_each_member's_sign": {"agree": 10, "disagree": 0}, "on_each_pair's_order": {"agree": 43, "disagree": 0, "too_close_to_tell": 2}, "mean_difference": 0.253, "mean_absolute_difference_as_percent_of_the_mean_size": 2.7, "mean_absolute_difference_in_changes_between_members_as_percent_of_their_mean_size": 7.7}}}, {"quantity": "the threshold at 0 K of dissociative attachment, with the electron on what remains, in eV", "methods_and_checks": ["A threshold is the least energy that an electron has to bring for the parts at rest, with no barrier or resonance calculated, and a negative one means that the step gives out energy. Single points in PySCF, in a triple-zeta basis with diffuse functions (quadruple zeta for CCSD(T)), on ωB97X-D3(BJ) structures, with a shared spin–orbit shift and, unless the value is vertical, zero-point energy. A member may never have been made. Each ion has the lowest form that any start reached. Other isomers weren't searched for, and may lie lower. Thresholds of attachment aren't checked against measurements."], "members": [{"member": "e⁻ + CoCp(CO) → CoCp⁻ + CO (X = Cp)", "note": "CoCp⁻ keeps 1 imaginary mode, of up to 175i cm⁻¹, which pushing the atoms that way didn't remove.", "ωB97M-V": 1.09, "PBE0-D3(BJ)": 1.29, "r²SCAN-D4": 1.6, "B2GP-PLYP-D3(BJ)": 1.31, "CCSD(T)": 1.25}, {"member": "e⁻ + Co(MeCp)(CO) → Co(MeCp)⁻ + CO (X = MeCp, methylcyclopentadienyl)", "note": "In the reference determinant of B2GP-PLYP-D3(BJ), Co(MeCp)(CO) is a mixture of spins (⟨S²⟩ is 2.17, against 2.00 for a pure triplet), which makes B2GP-PLYP-D3(BJ) less sure.", "ωB97M-V": 1.18, "PBE0-D3(BJ)": 1.39, "r²SCAN-D4": 1.69, "B2GP-PLYP-D3(BJ)": 1.38}, {"member": "e⁻ + Co(allyl)(CO) → Co(allyl)⁻ + CO (X = allyl, allyl)", "note": "The methods disagree on the spin of Co(allyl)⁻: the doublet is lower in B2GP-PLYP-D3(BJ), by up to 0.48 eV. The relaxed Co(allyl)⁻ is taken as the quartet in every method. In B2GP-PLYP-D3(BJ), Co(allyl)⁻ slid away from the electronic state that it started in.", "ωB97M-V": 1.04, "PBE0-D3(BJ)": 1.25, "r²SCAN-D4": 1.55, "B2GP-PLYP-D3(BJ)": 2.04, "CCSD(T)": 1.23}, {"member": "e⁻ + CoH(CO) → CoH⁻ + CO (X = H)", "note": "The methods disagree on the spin of CoH⁻: the doublet is lower in B2GP-PLYP-D3(BJ), by up to 0.23 eV. The relaxed CoH⁻ is taken as the quartet in every method.", "ωB97M-V": 0.73, "PBE0-D3(BJ)": 0.93, "r²SCAN-D4": 1.19, "B2GP-PLYP-D3(BJ)": 1.66, "CCSD(T)": 0.94}, {"member": "e⁻ + CoMe(CO) → CoMe⁻ + CO (X = Me)", "note": "The methods disagree on the spin of CoMe⁻: the doublet is lower in B2GP-PLYP-D3(BJ), by up to 0.17 eV. The relaxed CoMe⁻ is taken as the quartet in every method.", "ωB97M-V": 0.69, "PBE0-D3(BJ)": 0.92, "r²SCAN-D4": 1.19, "B2GP-PLYP-D3(BJ)": 1.54, "CCSD(T)": 0.92}, {"member": "e⁻ + Co(SiH3)(CO) → Co(SiH3)⁻ + CO (X = SiH3, silyl)", "note": "The methods disagree on the spin of Co(SiH3)⁻: the doublet is lower in B2GP-PLYP-D3(BJ), by up to 0.55 eV. The relaxed Co(SiH3)⁻ is taken as the quartet in every method. In B2GP-PLYP-D3(BJ), Co(SiH3)⁻ slid away from the electronic state that it started in.", "ωB97M-V": 0.39, "PBE0-D3(BJ)": 0.56, "r²SCAN-D4": 0.76, "B2GP-PLYP-D3(BJ)": 1.33, "CCSD(T)": 0.6}, {"member": "e⁻ + Co(SiCl3)(CO) → Co(SiCl3)⁻ + CO (X = SiCl3, trichlorosilyl)", "note": "The methods disagree on the form of Co(SiCl3)(CO): another is lower in r²SCAN-D4, by up to 0.12 eV. The methods disagree on the spin of Co(SiCl3)⁻: the doublet is lower in ωB97M-V, by up to 0.09 eV. The relaxed Co(SiCl3)⁻ is taken as the quartet in every method.", "ωB97M-V": -0.24, "PBE0-D3(BJ)": -0.12, "r²SCAN-D4": 0.04, "B2GP-PLYP-D3(BJ)": -0.03, "CCSD(T)": -0.08}, {"member": "e⁻ + CoF(CO) → CoF⁻ + CO (X = F)", "ωB97M-V": 0.24, "PBE0-D3(BJ)": 0.56, "r²SCAN-D4": 0.94, "B2GP-PLYP-D3(BJ)": 0.96, "CCSD(T)": 0.47}, {"member": "e⁻ + CoCl(CO) → CoCl⁻ + CO (X = Cl)", "ωB97M-V": 0.21, "PBE0-D3(BJ)": 0.49, "r²SCAN-D4": 0.76, "B2GP-PLYP-D3(BJ)": 0.96, "CCSD(T)": 0.44}, {"member": "e⁻ + CoBr(CO) → CoBr⁻ + CO (X = Br)", "note": "The methods disagree on the spin of CoBr⁻: the doublet is lower in B2GP-PLYP-D3(BJ), by up to 0.02 eV. The relaxed CoBr⁻ is taken as the quartet in every method.", "ωB97M-V": 0.15, "PBE0-D3(BJ)": 0.42, "r²SCAN-D4": 0.67, "B2GP-PLYP-D3(BJ)": 0.91, "CCSD(T)": 0.38}, {"member": "e⁻ + CoI(CO) → CoI⁻ + CO (X = I)", "note": "The methods disagree on the spin of CoI⁻: the doublet is lower in B2GP-PLYP-D3(BJ), by up to 0.13 eV. The relaxed CoI⁻ is taken as the quartet in every method.", "ωB97M-V": 0.1, "PBE0-D3(BJ)": 0.35, "r²SCAN-D4": 0.57, "B2GP-PLYP-D3(BJ)": 0.91, "CCSD(T)": 0.34}, {"member": "e⁻ + Co(acac)(CO) → Co(acac)⁻ + CO (X = acac, acetylacetonato)", "ωB97M-V": 1.27, "PBE0-D3(BJ)": 1.49, "r²SCAN-D4": 1.74, "B2GP-PLYP-D3(BJ)": 2.06}], "agreement": {"margin": 0.05, "all methods": {"on_each_member's_sign": {"agree": 11, "disagree": 0, "too_close_to_tell": 1}, "on_each_pair's_order": {"agree": 47, "disagree": 6, "too_close_to_tell": 13}}, "PBE0-D3(BJ) against ωB97M-V": {"on_each_member's_sign": {"agree": 12, "disagree": 0}, "on_each_pair's_order": {"agree": 61, "disagree": 0, "too_close_to_tell": 5}, "mean_difference": 0.223, "mean_absolute_difference_as_percent_of_the_mean_size": 36.6, "mean_absolute_difference_in_changes_between_members_as_percent_of_their_mean_size": 10.3}, "r²SCAN-D4 against ωB97M-V": {"on_each_member's_sign": {"agree": 11, "disagree": 0, "too_close_to_tell": 1}, "on_each_pair's_order": {"agree": 59, "disagree": 1, "too_close_to_tell": 6}, "mean_difference": 0.487, "mean_absolute_difference_as_percent_of_the_mean_size": 79.8, "mean_absolute_difference_in_changes_between_members_as_percent_of_their_mean_size": 18.0}, "B2GP-PLYP-D3(BJ) against ωB97M-V": {"on_each_member's_sign": {"agree": 11, "disagree": 0, "too_close_to_tell": 1}, "on_each_pair's_order": {"agree": 50, "disagree": 5, "too_close_to_tell": 11}, "mean_difference": 0.682, "mean_absolute_difference_as_percent_of_the_mean_size": 111.6, "mean_absolute_difference_in_changes_between_members_as_percent_of_their_mean_size": 54.6}, "CCSD(T) against ωB97M-V": {"on_each_member's_sign": {"agree": 10, "disagree": 0}, "on_each_pair's_order": {"agree": 41, "disagree": 0, "too_close_to_tell": 4}, "mean_difference": 0.209, "mean_absolute_difference_as_percent_of_the_mean_size": 42.8, "mean_absolute_difference_in_changes_between_members_as_percent_of_their_mean_size": 6.5}}}]}